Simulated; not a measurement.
{"formula": "Sc2MgPt4Ga", "space_group": "P4/mmm", "property": "electric field gradients and quadrupole couplings", "method": {"name": "r²SCAN", "program": "dft", "known_error": "These runs use's own PAW data, which differ from the ground state's."}, "notes": ["The gradients are for atoms at rest. Vzz is the tensor's principal value of largest size. A coupling is the size of eQVzz/h, for the isotope's tabulated quadrupole moment Q (Stone, IAEA, INDC(NDS)-0833, 2021). A site's number counts its element's sites in the structure's order.", "Spin–orbit coupling is left out, which can move the gradients at and beside Pt. In our tests it moved some heavy elements' by next to nothing, and Bi's in Bi₂Se₃ by over half.", "We haven't compared a gradient at Pt with measurement, so the known error doesn't cover it."], "caution": "Some of these results are doubtful; see the notes after them.", "values": {"sites": {"Sc1": {"Vzz_1e21_V_per_m2": 0.65, "asymmetry": 0.0, "isotope": "45Sc", "quadrupole_coupling_size_MHz": 3.43, "highest_NQR_line_MHz": 0.736}, "Sc2": {"Vzz_1e21_V_per_m2": 1.36, "asymmetry": 0.0, "isotope": "45Sc", "quadrupole_coupling_size_MHz": 7.21, "highest_NQR_line_MHz": 1.55}, "Mg": {"Vzz_1e21_V_per_m2": 0.76, "asymmetry": 0.0, "isotope": "25Mg", "quadrupole_coupling_size_MHz": 3.67, "highest_NQR_line_MHz": 1.1}, "Pt": {"Vzz_1e21_V_per_m2": -11.8, "asymmetry": 0.74, "Vzz_axis": "along c (towards a neighbouring Pt)"}, "Ga": {"Vzz_1e21_V_per_m2": null}}}, "structure": {"cell": {"a": 4.71, "c": 5.879}, "sites": [["Sc", "1a", 0, 0, 0], ["Sc", "1d", 0.5, 0.5, 0.5], ["Mg", "1b", 0, 0, 0.5], ["Pt", "4i", 0, 0.5, 0.2472], ["Ga", "1c", 0.5, 0.5, 0]], "relaxed_in": "r²SCAN", "starting_structure": "a calculated one from the Open Quantum Materials Database"}, "ground_state": {"method": "r²SCAN", "program": "dft", "energy_above_hull_meV_per_atom": 44, "magnetic_order": "none"}, "notes_on_the_results": {"notes": ["In 10²¹ V/m², Vzz comes out as −0.2 (asymmetry 0.00) at Ga. That isn't given as a value, since it changes much with the k-points.", "By Löwdin's projections in the DFT code, Pt's d orbitals hold 9.10 electrons, and dxy + dx²−y² − (dxz + dyz)/2 − dz² is +0.10, with z along the axis of Vzz. These counts move charge from anions to cations, so they compare only between sites with like neighbours, and to about 0.03 electron. A positive imbalance makes Vzz more positive, but uneven p orbitals, which aren't counted, often outweigh it.", "The gradient at Pt is what is left of large parts that cancel.", "At Sc1, Sc2 and Mg, a coarser mesh of k-points may change the gradient by up to a quarter, or by 0.04 × 10²¹ V/m² where it is small.", "The remaining notes are on the crystal's structure and ground state.", "Started from a learned potential's guess instead, DFT relaxes the crystal into another form, with space group P4/mmm and 16.10 Å³ per atom, which is 6 meV per atom lower, and which the energy above the hull doesn't count."]}, "run_times": {"this_property": ["r²SCAN single point with electric field gradients (8 atoms, 3,042 k-points): 59 s on 4 vCPUs (Intel Xeon).", "r²SCAN single point with electric field gradients on a coarser k-mesh as a check (8 atoms, 1,372 k-points): 61 s on 4 vCPUs (Intel Xeon).", "r²SCAN single point (8 atoms, 720 k-points): 31 s on 4 vCPUs (Intel Xeon).", "Together these used 10 vCPU-minutes."]}}